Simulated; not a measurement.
{"formula": "Sb2S3", "space_group": "Pnma", "property": "an insulator's quasiparticle gap, as photoemission measures it", "method": {"name": "a repeat of G₀W₀, starting from the crystal as relaxed in r²SCAN+rVV10", "program": "VASP 6.6.1", "settings": {"start": "r²SCAN"}, "as_run": ["G₀W₀ was repeated only on a coarser k-mesh and with the smaller bases, with no estimate of the repeat's own error. The corrections for finer meshes and for the largest basis are our DFT code's in both results, and are unchecked."], "by_quantity": ["band gap, least direct gap: G₀W₀ from r²SCAN"], "the_first_calculation_in_general": "One step of many-body perturbation theory corrects a starting functional's band edges for screened exchange and correlation. Excitons, phonons and spin–orbit coupling, which usually lower absorption edges, are left out. Started from r²SCAN it averaged 0.1 eV above 24 simple solids' measured gaps, and started from HSE06 0.3, scattering by 0.2. From r²SCAN, shallow filled d levels left gaps too narrow, by 1.4 eV in CuCl and 0.5 in ZnO, probably partly because our basis is incomplete. Our DFT code calculates the quasiparticle levels. Our own scripts extrapolate them in plane waves and k-points, interpolate the corrections onto the crystal's denser bands, and for heavy atoms may estimate spin–orbit coupling from its effect in r²SCAN."}, "caution": "Some of these results are doubtful; see the notes after them.", "structure": {"cell": {"a": 11.479, "b": 3.842, "c": 11.214}, "sites": [["Sb", "4c", 0.0289, 0.25, 0.1732], ["Sb", "4c", 0.3526, 0.25, 0.965], ["S", "4c", 0.0496, 0.25, 0.6223], ["S", "4c", 0.2046, 0.25, 0.3091], ["S", "4c", 0.376, 0.25, 0.5608]], "relaxed_in": "r²SCAN+rVV10", "starting_structure": "a measured one from the Crystallography Open Database"}, "values": {"band_gap_by_G₀W₀_from_r²SCAN_in_eV": 1.94, "least_direct_gap_by_G₀W₀_from_r²SCAN_in_eV": 2.07, "excess_of_the_least_direct_gap_over_the_band_gap_by_G₀W₀_from_r²SCAN_in_eV": 0.13}, "notes_on_the_results": {"notes": ["VASP repeated G₀W₀ from r²SCAN on the ground state's structure, with its own PAW files, on 2 k-points. A band edge lies off that mesh, so the two codes are taken to differ there as they do on it. VASP also repeated the runs that extrapolate the basis, up to a cutoff of 165 eV in the screening, on a coarse mesh. The corrections for finer meshes and higher cutoffs are our DFT code's.", "Band gap by G₀W₀: 1.94 eV with VASP's runs in place of those of our DFT code, against 1.92 from our DFT code alone. The least direct gap is 2.07 eV, against 2.05.", "G₀W₀ was repeated only on a coarser k-mesh and with the smaller bases, with no estimate of the repeat's own error. The corrections for finer meshes and for the largest basis are our DFT code's in both results, and are unchecked."]}, "run_times": {"this_calculation": ["VASP, G₀W₀@r²SCAN quasiparticle energies with their ground state, 2 runs (20 atoms, 2 k-points): 18 min (1,248 bands, 100 eV screening cutoff) and 19 min (1,344 bands, 105 eV screening cutoff) on 16 vCPUs (AMD EPYC).", "VASP, G₀W₀@r²SCAN quasiparticle energies with their ground state (20 atoms, 2 k-points, 2,520 bands, 165 eV screening cutoff): 48 min on 60 vCPUs (AMD EPYC).", "Together these used 58 vCPU-hours."]}}